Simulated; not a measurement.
{"formula": "Y2MnCoSi2", "space_group": "P-4m2", "property": "electric field gradients and quadrupole couplings", "method": {"name": "r²SCAN", "program": "dft", "known_error": "In our tests on 74 crystals, none a known magnet or with a U, 83 quadrupole couplings lay typically 10% from the measured ones, but small ones can be far off, and in four salts with nearly degenerate d orbitals Fe's Mössbauer splittings were mostly 1.6 to 3 times too large."}, "notes": ["The gradients are for atoms at rest. Vzz is the tensor's principal value of largest size. A coupling is the size of eQVzz/h, for the isotope's tabulated quadrupole moment Q (Stone, IAEA, INDC(NDS)-0833, 2021).", "The gradients are those of the magnetic state, whose order, uneven filling of the orbitals or slight distortion can give a site a gradient or an asymmetry that the structure's symmetry forbids. Where it makes a site's atoms differ, the largest is given. An NQR line leaves out the hyperfine field of that order, which would split it.", "The remaining notes are on the crystal's structure and ground state.", "r²SCAN puts the magnetic metals Cr, Fe and Co too low in energy beside many of their compounds, so one that has been made can seem unstable, most of all where that element is among its competing phases.", "r²SCAN can give a metal moments that are too large, or that the real one lacks, and can choose the wrong order."], "caution": "Some of these results are doubtful; see the notes after them.", "values": {"sites": {"Y": {"Vzz_1e21_V_per_m2": -0.15, "asymmetry": 0.35}, "Mn": {"Vzz_1e21_V_per_m2": -1.16, "asymmetry": 0.0, "isotope": "55Mn", "quadrupole_coupling_size_MHz": 9.29, "highest_NQR_line_MHz": 2.79}, "Co": {"Vzz_1e21_V_per_m2": -2.87, "asymmetry": 0.0, "Vzz_axis": "along c", "isotope": "59Co", "quadrupole_coupling_size_MHz": 29.1, "highest_NQR_line_MHz": 6.24}, "Si": {"Vzz_1e21_V_per_m2": -1.34, "asymmetry": 0.07}}}, "structure": {"cell": {"a": 3.978, "c": 6.967}, "sites": [["Y", "2g", 0, 0.5, 0.3298], ["Mn", "1a", 0, 0, 0], ["Co", "1b", 0.5, 0.5, 0], ["Si", "2g", 0, 0.5, 0.7962]], "relaxed_in": "r²SCAN", "starting_structure": "a calculated one from the Open Quantum Materials Database"}, "ground_state": {"method": "r²SCAN", "program": "dft", "energy_above_hull_meV_per_atom": 35, "magnetic_order": "ferrimagnetic"}, "notes_on_the_results": {"notes": ["By Löwdin's projections, Co's d orbitals hold 7.86 electrons, and dxy + dx²−y² − (dxz + dyz)/2 − dz² is −0.11, with z along the axis of Vzz. These counts move charge from anions to cations, so they compare only between sites with like neighbours, and to about 0.03 electron. A positive imbalance makes Vzz more positive, but uneven p orbitals, which aren't counted, often outweigh it.", "At Y, Mn and Si, a coarser mesh of k-points may change the gradient by up to a quarter, or by 0.04 × 10²¹ V/m² where it is small."]}, "run_times": {"this_property": ["r²SCAN single point with electric field gradients, 2 runs (6 atoms, spin-polarised): 34 s (1,690 k-points) and 77 s (3,584 k-points) on 16 vCPUs (AMD EPYC).", "r²SCAN single point (6 atoms, 784 k-points, spin-polarised): 70 s on 4 vCPUs (AMD EPYC).", "Together these used 34 vCPU-minutes."]}}